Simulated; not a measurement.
{"title": "H₂O replacing Cl on (*Si)₂(*SiCl)SiCl, on Si(100)-(2×1), with one Cl on each dimer atom", "sort": "exchange of an end group", "process": "chemical etching, by neutral molecules or atoms in a vacuum, with no ions, light or solvent", "equation": "(*Si)₂(*SiCl)SiCl + H₂O(g) → (*Si)₂(*SiCl)Si(OH) + HCl(g)", "notation": "A star marks an atom that is bound to the rest of the solid, a dot a dangling bond, and (g) one molecule or atom in the gas.", "surface": "Si(100)-(2×1), with one Cl on each dimer atom.", "molecules": ["H₂O, water"], "series": [{"series": "A molecule breaks one of a surface atom's bonds (the proton's relay: none; the surface: Si(100)-(2×1), with one Cl on each dimer atom; the site: 1; the bond: to Cl; the atom's end groups: Cl; the atom's bonds to the solid: 3)", "what_changes": "the etchant", "here": "H₂O"}, {"series": "A molecule breaks one of a surface atom's bonds (the etchant: H₂O; the surface: Si(100)-(2×1), with one Cl on each dimer atom; the site: 1; the bond: to Cl; the atom's end groups: Cl; the atom's bonds to the solid: 3)", "what_changes": "the proton's relay", "here": "none"}, {"series": "A molecule breaks one of a surface atom's bonds (the etchant: H₂O; the proton's relay: none; the atom's end groups: Cl; the atom's bonds to the solid: 3; the kind of bond: an end group's)", "what_changes": "the surface and its site", "here": "Si(100)-(2×1), with one Cl on each dimer atom; site 1; (*Si)₂(*SiCl)SiCl; bond to Cl"}, {"series": "A molecule breaks one of a surface atom's bonds (the etchant: H₂O; the proton's relay: none; the surface: Si(100)-(2×1), with one X on each dimer atom; the site: 1; the bond: to X; the atom's end groups: X; the atom's bonds to the solid: 3)", "what_changes": "the halogen X", "here": "Cl"}], "method": {"slab": "The slab was cut from the bulk crystal, with 7 atomic layers and an H-capped back. The lowest 2 layers and their H are held. For this record DFT relaxed all but the 32 held atoms of the slab's 80 (Si₅₆H₁₆Cl₈), in a periodic cell of 10.87 by 10.87 Å at 90° (1.18 nm²) that is 25 Å high. The cell's sides and the held atoms' places were set beforehand, with our DFT code, another plane-wave PAW code.", "dft": "Plane-wave PAW DFT in VASP 6.6.1, with a cutoff of 500 eV, a 2×2 mesh of k-points shifted from Γ by 0.5 and 0.5 of a step, Gaussian smearing of 0.01 eV and a dipole correction. Each gas is one molecule in a box, at the same cutoff. The PAW datasets are VASP's Cl_h, H_GW, O_GW_new and Si, whose projectors are applied in real space on slabs. Structures were converged on r²SCAN+rVV10's own forces, to 0.03 eV/Å unless a doubt says otherwise, by our optimiser, in which a learned potential only chooses the next point. Each energy is then a single point from a fresh start, with its total moment held at a whole number. Where a closed shell on a slab had orbitals that polarise easily, or a narrow gap, a start with opposed moments was tried too, and a triplet if that won, if the gap was narrow or, in r²SCAN+rVV10, if one atom had filled and empty levels close together. A molecule with a small gap was tried at other total moments. Other methods began from r²SCAN+rVV10's moments, and on a slab kept an open shell's total. The lowest state is given, and that search can miss a lower one. The values in HSE06-D3(BJ), rev-vdW-DF2 and RPBE are such single points on r²SCAN+rVV10's structures, and not those methods' own minima or saddles. RPBE has no dispersion term, so can put a state that dispersion binds, as it does a large adsorbed molecule, far too high. Short launches in RPBE start each run, seed its spins, and print the charges of r²SCAN+rVV10's orbitals, which they then hold still. Their energies and forces, of which VASP can warn, aren't used. HSE06's exact exchange is on VASP's coarser grid (PRECFOCK = Fast), which by an estimate puts about 1% of such cases off by 0.02 to 0.05 eV, or over 10% of a small value.", "search": "Paths were searched with the potential PET-MAD (PET-MAD-S 1.6, learned from r²SCAN without spin), with D3(BJ) added. From 1 choice of reacting atoms it relaxed 112 poses with the bonds half made, tried to climb from 16 of them to saddles, and drove the bonds from 10 other starts, and found 22 paths, repeats included. 4 of the lowest paths were then tried in DFT. The record gives one that runs downhill from the gas if there is one, and otherwise the lowest, preferring those without side reactions. Each saddle has a negative curvature in DFT, and was followed down on both sides. A lower path, or another reaction altogether, may exist. Any barrier between the gas and the path's start wasn't searched for in DFT. Beside those counts, a second search from 39 new starts, with another learned potential, offered DFT one further path. The path that is given came from it. The lowest product was also sought by a second search, from new starts.", "clusters": "A value “on a cluster” is the slab's in HSE06-D3(BJ), plus the named method's less HSE06-D3(BJ)'s on H11ClOSi4, which is cut from each structure around the reacting atoms, with H on its 9 cut bonds. A gas is its own cluster. Those runs are PySCF's, all-electron and scalar-relativistic (X2C), with density fitting and no counterpoise correction. The functionals are in x2c-TZVPPall with added diffuse functions, and the VV10 and rVV10 terms are evaluated on densities that were converged without them. CCSD(T) is on restricted Hartree–Fock orbitals in x2c-TZVPPall, with a frozen core, and without the empty natural orbitals that MP2 and HSE06 hardly fill. MP2 adds those orbitals and the step to x2c-QZVPPall with diffuse functions, without extrapolating. Whatever the cluster leaves out, such as most of a molecule's binding by dispersion, stays the hybrid's. As a test of the cut, the change from r²SCAN+rVV10 to HSE06-D3(BJ) in the barrier differs by 0.05 eV between cluster and slab, or 6% of that value. In six steps of deposition, ωB97M-V's values on a cluster lay a mean 0.07 eV (6%) from its values on the whole slab in our DFT code, mostly binding more, and 0.19 eV (25%) for one adsorption.", "zero_point_terms": "They are harmonic, from the vibrations of 8 atoms at and around the reacting bonds, with all the others held. DFT's are from central differences of 0.03 Å, which soften the turning of an X–H, so that a free H₂'s or HF's reads up to about 200i cm⁻¹. "}, "known_errors": ["Where 17 saddles from the same search were set against experiments, mostly for small molecules on silicon and metals, r²SCAN+rVV10's energy from the gas was off by 0.38 eV on average (70% of their mean size), and too low in 16. Against seven measured activation energies of eliminations from silanes, halodisilanes and germanes in the gas, r²SCAN+rVV10 with zero-point terms was off by 0.18 eV on average (8%), and missed our mark on the changes between like reactions (0.28 eV off, or about 100% of their mean size). On those molecules ωB97M-V (7%) and CCSD(T) (5%) met our marks. The highest step of one atom's removal didn't predict the measured activation energies of eight whole etches of Si and SiO₂, and missed our mark. Three of those, all by halogens or their atoms, had a stage for which no path to a stable product was found, and the other five were off by 0.8 eV on average (about 80%). These checks, and any counts of repeated searches, are from calculations in our DFT code, another code. The quickest 26 of 28 steps that were searched afresh in both codes had the same sort of outcome, though in one a search found only a part of the path. Their r²SCAN+rVV10 barriers and other energies differed by a mean 0.018 eV (under 2%), and by at most 0.05 eV but for two reaction energies (0.13 and 0.28 eV), whose searches probably found different products. The other 2 weren't compared.", "In a random 44 steps with a whole barrier, a harder search from another seed moved that by a mean 0.04 eV (3%), and lowered no highest saddle by over 0.05 eV, but in two it found only a barrier 0.3 or 0.5 eV (5 or 48%) higher. Of eight with a partial or stray path, it lowered one by 1.05 eV (75% of those barriers' mean). Of 11 with no barrier, it gave a saddle in one. ", "Energies are electronic ones, extrapolated to no smearing, with no zero-point, thermal or entropy terms and no spin–orbit coupling. They hold for this slab and coverage, and the slab's size wasn't varied for this case."], "reacting_bonds": {"mechanism_searched": "The reacting Si atom gains OH, and the Cl atom from which it parts gains H.", "site_and_mechanism": "directly", "bonds_to_form": ["Si49–O81", "Cl73–H82"], "bonds_to_break": ["O81–H82", "Si49–Cl73"]}, "outcome": "One saddle was found on the path.", "values": [{"quantity": "barrier", "definition": "The energy of the saddle less that of the adsorbed complex. The path itself starts 0.22 eV above the latter, and no barrier between those two was calculated.", "eV": {"r²SCAN+rVV10": 0.84, "CCSD(T) on a cluster": 0.93, "HSE06-D3(BJ)": 0.84, "rev-vdW-DF2": 0.76, "RPBE": 0.94, "ωB97M-V on a cluster": 0.84}, "agreement": "The slab's 3 methods with dispersion span 0.08 eV, or 10% of r²SCAN+rVV10's value.", "zero_point_term_to_add_eV": {"r²SCAN+rVV10": -0.01}}, {"quantity": "saddle's energy from the gas", "definition": "The energy of the saddle less that of the reactants apart. It's negative where the saddle lies below the gas's level.", "eV": {"r²SCAN+rVV10": 0.45, "CCSD(T) on a cluster": 0.64, "HSE06-D3(BJ)": 0.53, "rev-vdW-DF2": 0.42, "RPBE": 1.25, "ωB97M-V on a cluster": 0.51}, "agreement": "The slab's 3 methods with dispersion agree on the sign, and span 0.11 eV, or 24% of r²SCAN+rVV10's value. RPBE, without dispersion, has the same sign as r²SCAN+rVV10.", "zero_point_term_to_add_eV": {"r²SCAN+rVV10": 0.06}}, {"quantity": "reverse barrier", "definition": "The energy of the saddle less that of the path's end.", "eV": {"r²SCAN+rVV10": 0.34, "CCSD(T) on a cluster": 0.41, "HSE06-D3(BJ)": 0.3, "rev-vdW-DF2": 0.26, "RPBE": 0.39, "ωB97M-V on a cluster": 0.3}, "agreement": "The slab's 3 methods with dispersion span 0.08 eV, or 24% of r²SCAN+rVV10's value.", "zero_point_term_to_add_eV": {"r²SCAN+rVV10": 0.05}}, {"quantity": "largest rise", "definition": "Each method's own largest rise from one state to a later one, between the reactants and the products, among the states that it calculated. In r²SCAN+rVV10 it's from the adsorbed complex to the saddle.", "eV": {"r²SCAN+rVV10": 0.84, "CCSD(T) on a cluster": 0.93, "HSE06-D3(BJ)": 0.84, "rev-vdW-DF2": 0.76, "RPBE": 1.25, "ωB97M-V on a cluster": 0.84}, "agreement": "The slab's 3 methods with dispersion span 0.08 eV, or 10% of r²SCAN+rVV10's value.", "zero_point_term_to_add_eV": {"r²SCAN+rVV10": -0.01}}, {"quantity": "adsorption energy", "definition": "The energy of the adsorbed complex less that of the reactants apart. It's negative where the gas binds, before it reacts. Only places near the reacting sites were searched.", "eV": {"r²SCAN+rVV10": -0.39, "CCSD(T) on a cluster": -0.29, "HSE06-D3(BJ)": -0.31, "rev-vdW-DF2": -0.34, "RPBE": 0.31, "ωB97M-V on a cluster": -0.33}, "agreement": "The slab's 3 methods with dispersion agree on the sign, and span 0.08 eV, or 21% of r²SCAN+rVV10's value. RPBE, without dispersion, has the opposite sign to r²SCAN+rVV10.", "zero_point_term_to_add_eV": {"r²SCAN+rVV10": 0.07}}, {"quantity": "reaction energy", "definition": "The energy of the products apart less that of the reactants apart. It's negative where the step releases energy. The surface after was relaxed from this path's end, and may not be in its lowest form.", "eV": {"r²SCAN+rVV10": 0.14, "CCSD(T) on a cluster": 0.16, "HSE06-D3(BJ)": 0.24, "rev-vdW-DF2": 0.18, "RPBE": 0.09, "ωB97M-V on a cluster": 0.17}, "agreement": "The slab's 3 methods with dispersion agree on the sign, and span 0.10 eV, or 71% of r²SCAN+rVV10's value. RPBE, without dispersion, has the same sign as r²SCAN+rVV10.", "zero_point_term_to_add_eV": {"r²SCAN+rVV10": -0.07}}, {"quantity": "reaction energy before anything leaves", "definition": "The energy of the path's end less that of the reactants apart.", "eV": {"r²SCAN+rVV10": 0.11, "CCSD(T) on a cluster": 0.22, "HSE06-D3(BJ)": 0.23, "rev-vdW-DF2": 0.15, "RPBE": 0.86, "ωB97M-V on a cluster": 0.21}, "agreement": "The slab's 3 methods with dispersion agree on the sign, and span 0.12 eV, or 109% of r²SCAN+rVV10's value. RPBE, without dispersion, has the same sign as r²SCAN+rVV10.", "zero_point_term_to_add_eV": {"r²SCAN+rVV10": 0.01}}, {"quantity": "desorption energy of what leaves", "definition": "The energy of the products apart less that of the path's end. It includes the surface's relaxation afterwards, and no barrier to it was searched for.", "eV": {"r²SCAN+rVV10": 0.02, "CCSD(T) on a cluster": -0.06, "HSE06-D3(BJ)": 0.02, "rev-vdW-DF2": 0.02, "RPBE": -0.77, "ωB97M-V on a cluster": -0.03}, "agreement": "The slab's 3 methods with dispersion agree on the sign, and span 0.00 eV.", "zero_point_term_to_add_eV": {"r²SCAN+rVV10": -0.08}}], "rate_constants": {"about": "log₁₀ of rates in s⁻¹ over one saddle at one site, by harmonic transition-state theory. Each takes its method's energies, and r²SCAN+rVV10's quantum vibrations of the atoms that the zero-point terms cover, with those under 50 cm⁻¹ raised to that. The spread is that of the methods with dispersion. It isn't the whole error, since tunnelling, other paths, anharmonic motion and the other atoms' entropy are left out. None is given where a barrier is too low for the theory, or from a molecule that the method binds by under 3kT. They haven't been checked against measurements, and aren't rates of growth or etching.", "tables": [{"of": "From the gas over the saddle. It's for a free site and an ideal gas at 1 Torr, and holds while adsorbed molecules mostly desorb again. None is given where they would mostly fill the site.", "rates": [{"celsius": 25, "log10_per_second": {"r²SCAN+rVV10": -6.3, "CCSD(T) on a cluster": -9.4, "HSE06-D3(BJ)": -7.6, "rev-vdW-DF2": -5.7, "RPBE": -19.8, "ωB97M-V on a cluster": -7.2}, "spread_in_decades": 3.7}, {"celsius": 250, "log10_per_second": {"r²SCAN+rVV10": -2.9, "CCSD(T) on a cluster": -4.6, "HSE06-D3(BJ)": -3.6, "rev-vdW-DF2": -2.5, "RPBE": -10.5, "ωB97M-V on a cluster": -3.4}, "spread_in_decades": 2.1}, {"celsius": 600, "log10_per_second": {"r²SCAN+rVV10": -0.9, "CCSD(T) on a cluster": -1.9, "HSE06-D3(BJ)": -1.3, "rev-vdW-DF2": -0.7, "RPBE": -5.5, "ωB97M-V on a cluster": -1.2}, "spread_in_decades": 1.2}]}, {"of": "From the adsorbed complex over the saddle. The molecule can desorb instead, so this doesn't rank gases by how readily they react.", "rates": [{"celsius": 25, "log10_per_second": {"r²SCAN+rVV10": -1.8, "CCSD(T) on a cluster": -3.3, "HSE06-D3(BJ)": -1.7, "rev-vdW-DF2": -0.4, "RPBE": null, "ωB97M-V on a cluster": -1.7}, "spread_in_decades": 2.9}, {"celsius": 250, "log10_per_second": {"r²SCAN+rVV10": 4.0, "CCSD(T) on a cluster": 3.2, "HSE06-D3(BJ)": 4.1, "rev-vdW-DF2": 4.9, "RPBE": null, "ωB97M-V on a cluster": 4.1}, "spread_in_decades": 1.7}, {"celsius": 600, "log10_per_second": {"r²SCAN+rVV10": 7.1, "CCSD(T) on a cluster": null, "HSE06-D3(BJ)": 7.1, "rev-vdW-DF2": 7.6, "RPBE": null, "ωB97M-V on a cluster": 7.1}}]}]}, "notes": ["A separate search over sites and conformers found no product of this equation alone that lies more than 0.05 eV below this path's."], "states": {"about": "All of these are r²SCAN+rVV10's, unless a key names another method. An atom's number is its place in the cell, and a bonded neighbour is any atom within about 1.3 times the sum of the covalent radii, which at a saddle can be a mere contact. Energies count from the surface before the step, with any arriving gas far away. An imaginary wavenumber is from DFT's curvature along a direction that the optimiser's model gave, so its size is roughly a lower limit. Stiff vibrations are the harmonic ones above 1300 cm⁻¹, of the atoms around the reacting bonds alone. A slab's gap and edges are those of the whole thin slab at its k-points, surface states and underside included, so they aren't the material's own. Those points omit Γ, so they can overstate even the slab's gap, and serve only to compare states. Where a molecule has no bound empty level, its LUMO is a state of its box. The dipole is the whole cell's, and is positive where its positive end is on top. Bader's charges are left out where their basins were doubtful, and on a slab with covalent bonds between like atoms, where their signs can mislead. Hirshfeld's are on another scale, and are usually several times smaller. ", "in_order": [{"state": "the surface before the step", "is": "a minimum", "lengths_Å": {"Si49–Cl73": 2.06}, "bonded_neighbours_Å": {"Si49": "Cl73 2.06, Si41 2.35, Si48 2.35, Si52 2.42", "Cl73": "Si49 2.06"}, "hirshfeld_charges_e": {"Si49": 0.1, "Cl73": -0.09}, "gap_eV": {"r²SCAN+rVV10": 1.51, "HSE06-D3(BJ)": 1.96}, "band_edges_from_the_vacuum_eV": {"r²SCAN+rVV10": {"highest_filled": -6.21, "lowest_empty": -4.7}, "HSE06-D3(BJ)": {"highest_filled": -6.54, "lowest_empty": -4.58}}, "dipole_e_Å": -0.65}, {"state": "the arriving gas", "is": "a molecule of H₂O", "lengths_Å": {"O81–H82": 0.96}, "stiff_vibrations_per_cm": [1629, 3778, 3882], "bonded_neighbours_Å": {"O81": "H82 0.96, H83 0.96", "H82": "O81 0.96"}, "hirshfeld_charges_e": {"O81": -0.31, "H82": 0.15}, "homo_lumo_gap_eV": {"r²SCAN+rVV10": 7.19, "HSE06-D3(BJ)": 7.95}}, {"state": "the adsorbed complex", "is": "a minimum off the path, the lowest that was found with the gas whole, which may lie at another site", "energy_eV": -0.39, "lengths_Å": {"O81–H82": 0.97, "H83–Cl75": 2.33, "O81–Si41": 2.81}, "stiff_vibrations_per_cm": [1630, 3644, 3717], "bonded_neighbours_Å": {"Si41": "Si50 2.36, Si49 2.36, Si37 2.37, Si34 2.38", "Cl75": "Si51 2.08", "O81": "H82 0.97, H83 0.97", "H82": "O81 0.97", "H83": "O81 0.97"}, "hirshfeld_charges_e": {"Si41": 0.01, "Cl75": -0.07, "O81": -0.25, "H82": 0.11, "H83": 0.11}, "gap_eV": {"r²SCAN+rVV10": 1.52, "HSE06-D3(BJ)": 1.97}, "dipole_e_Å": -0.5}, {"state": "the path's start", "is": "a minimum", "energy_eV": -0.17, "lengths_Å": {"Si49–O81": 3.05, "Cl73–H82": 2.93, "O81–H82": 0.96, "Si49–Cl73": 2.07}}, {"state": "the saddle", "is": "a saddle", "energy_eV": 0.45, "lengths_Å": {"Si49–O81": 1.81, "Cl73–H82": 1.92, "O81–H82": 1.01, "Si49–Cl73": 2.73}, "angles_deg": {"H82–O81–Si49": 106, "Cl73–Si49–O81": 69, "O81–H82–Cl73": 128, "Si49–Cl73–H82": 56}, "stiff_vibrations_per_cm": [1350, 2903, 3425], "bonded_neighbours_Å": {"Si49": "O81 1.81, Si48 2.33, Si41 2.34, Si52 2.41", "Cl73": "none", "O81": "H83 0.98, H82 1.01, Si49 1.81", "H82": "O81 1.01"}, "hirshfeld_charges_e": {"Si49": 0.14, "Cl73": -0.21, "O81": -0.14, "H82": 0.14}, "gap_eV": {"r²SCAN+rVV10": 1.5, "HSE06-D3(BJ)": 1.95}, "dipole_e_Å": -0.37}, {"state": "the path's end", "is": "a minimum", "energy_eV": 0.11, "lengths_Å": {"Si49–O81": 1.68, "Cl73–H82": 1.32, "O81–H82": 1.63, "Si49–Cl73": 3.63}, "stiff_vibrations_per_cm": [2317, 3696], "bonded_neighbours_Å": {"Si49": "O81 1.68, Si41 2.35, Si48 2.36, Si52 2.39", "Cl73": "H82 1.32", "O81": "H83 0.97, Si49 1.68", "H82": "Cl73 1.32"}, "hirshfeld_charges_e": {"Si49": 0.16, "Cl73": -0.1, "O81": -0.24, "H82": 0.07}, "gap_eV": {"r²SCAN+rVV10": 1.52, "HSE06-D3(BJ)": 1.96}, "dipole_e_Å": -0.51}, {"state": "the surface after the step", "is": "a minimum", "lengths_Å": {"Si49–O81": 1.64}, "stiff_vibrations_per_cm": [3779], "bonded_neighbours_Å": {"Si49": "O81 1.64, Si41 2.36, Si48 2.36, Si52 2.41", "O81": "H83 0.96, Si49 1.64"}, "hirshfeld_charges_e": {"Si49": 0.17, "O81": -0.29}, "gap_eV": {"r²SCAN+rVV10": 1.49, "HSE06-D3(BJ)": 1.94}, "band_edges_from_the_vacuum_eV": {"r²SCAN+rVV10": {"highest_filled": -6.02, "lowest_empty": -4.52}, "HSE06-D3(BJ)": {"highest_filled": -6.34, "lowest_empty": -4.4}}, "dipole_e_Å": -0.52}, {"state": "the leaving gas", "is": "a molecule of HCl", "lengths_Å": {"Cl73–H82": 1.28}, "stiff_vibrations_per_cm": [2978], "bonded_neighbours_Å": {"Cl73": "H82 1.28", "H82": "Cl73 1.28"}, "hirshfeld_charges_e": {"Cl73": -0.11, "H82": 0.11}, "homo_lumo_gap_eV": {"r²SCAN+rVV10": 7.79, "HSE06-D3(BJ)": 8.3}}]}, "structures": {"about": "Positions in Å of the reacting groups and the atoms that hold them, with the vacuum along +z. The minima and saddles are r²SCAN+rVV10's. The slab is periodic in its plane, so two bonded atoms may be printed a cell apart.", "the path's start": "Si41 4.15 6.72 13.78; Si48 1.43 4.01 13.70; Si49 3.18 4.92 14.97; Si52 4.90 3.19 14.95; Cl73 2.35 5.44 16.79; O81 5.43 5.47 16.96; H82 5.09 6.15 17.55; H83 5.65 4.71 17.52", "the saddle": "Si41 4.15 6.74 13.72; Si48 1.43 4.00 13.71; Si49 3.25 4.91 14.85; Si52 4.96 3.21 14.83; Cl73 1.09 6.27 15.81; O81 3.30 5.05 16.66; H82 2.40 5.43 16.93; H83 3.68 4.29 17.17", "the path's end": "Si41 4.13 6.73 13.68; Si48 1.42 4.01 13.81; Si49 3.30 4.91 14.91; Si52 4.96 3.20 14.87; Cl73 0.16 5.51 16.64; O81 3.07 5.29 16.53; H82 1.47 5.47 16.78; H83 3.59 4.76 17.16"}, "run_times": ["search for the step's paths with the learned potential PET-MAD and D3(BJ) (83 atoms): 1,815 s on 16 vCPUs (AMD EPYC).", "starts for a second search with the learned potential PET-MAD and D3(BJ) (83 atoms): 160 s on 8 vCPUs (Intel Xeon).", "searches for saddles and their ends with a learned potential, and not DFT (83 atoms): 65 s on one shared H100.", "single points on a second search's paths with the learned potential PET-MAD and D3(BJ) (83 atoms): 63 s on 4 vCPUs (Intel Xeon).", "search for the lowest product with the learned potential PET-MAD and D3(BJ) (83 atoms): 171 s on 16 vCPUs (AMD EPYC).", "first guesses at the step's saddles with the learned potential PET-MAD and D3(BJ) (83 atoms): 251 s on 16 vCPUs (AMD EPYC).", "relaxations with a learned potential, and not DFT (81 atoms): 22 s on one shared H100.", "checks of the proposed structures with the learned potential PET-MAD and D3(BJ) (83 atoms): 17 s on 8 vCPUs (Intel Xeon).", "single points of a molecule or a capped cluster in HSE06-D3(BJ), ωB97M-V, r²SCAN+rVV10, in a triple-zeta basis, in PySCF, 7 runs (2 to 17 atoms): 11 to 133 s each on 8 vCPUs (AMD EPYC).", "CCSD(T) of a molecule or a capped cluster in a triple-zeta basis, with MP2 in a quadruple-zeta one, in PySCF, 7 runs (2 to 17 atoms): 6 to 323 s each on 8 vCPUs (AMD EPYC)."]}